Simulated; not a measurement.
{"material": "amorphous SiO₂/largely crystalline HfO₂ with an oxide layer of 50% Mg and 50% Po, at 10.9×10¹⁴ cations/cm²", "family": "thinner and thicker dipole layers between amorphous silica and largely crystalline hafnia", "design": {"dopant": "Mg", "codopant": "Po", "share": 50, "cations": 12}, "added_cations_1e14_per_cm2": {"Mg": 5.44, "Po": 5.44}, "method": "Learned potentials made this structure. NEP89 quenched the two films, and PET-MAD relaxed them, and then, with every mass set to 25 u, melted the middle of the stack at 5000 K, held it at 3200 K for 4.5 ps, cooled it to 1400 K in 9 ps and then to 100 K, and relaxed it. r²SCAN at 500 eV (PAW, Γ point, dipole correction) then relaxed it for up to 12 steps, towards 0.12 eV/Å. Atoms tagged 0 stayed where the potentials put them, and those tagged 2 moved as one body. The undoped stacks' and crystalline oxides' values were calculated beforehand in the DFT code, with the same PAW files. A threshold shift is the vacuum step of a blank, which is the same stack with a layer of HfO₂, less this stack's. The blank's layer has as many cations as this one. What HSE06 adds to the blank is taken from a blank with eight. No cell was tested for whether bonds still join the silica to the hafnia.", "check_against_measurements": "At this dose the method failed its check. With La, Al and Y, mean shifts from the blank were 0.37 V off, where predicting no shift gives 0.29, though the three came out in the measured order. From the stack with no layer, which wasn't the check's zero, they were 0.20 V off. The measured values were interpolated or scaled from other doses, and the other elements and quantities are unchecked at this one. Measured with Mg alone, in other stacks: −0.2 V (Ritzenthaler et al., ICICDT 2015) and −0.5 V (Sato et al., VLSI Symposium 2008), both at unknown doses. No measured shift was compared for Po.", "limits": "There is no silicon channel, gate metal or fixed charge, and the layer was put at the interface by hand. The potentials have no explicit long-range electrostatics. PET-MAD's energies favour large dipoles more than r²SCAN's do, so it probably exaggerates differences between layers. The slab's free faces can set its gap. The melt's height is fixed by an assumed volume for each oxide, which the added thickness mostly repeats.", "note": "This is one small glass. Its step scatters from glass to glass by 0.6 to 1.2 V, depending on the layer, so only the mean of many is a prediction. A state's shares are as the DFT code divides it among the atoms, and another division would give other shares.", "zero_of_the_shifts": "The blank only adds HfO₂ to HfO₂, which should shift nothing, yet its vacuum step lies 0.41 ± 0.05 V from that of the stack with no layer, for an unknown cause. So the zero of these shifts is unsure by about that much, and those from the blank were mostly more negative than the measured ones.", "threshold_shift_of_all_cells_V": {"mean": -0.661, "standard_error": 0.072, "cells": 127, "mean_from_the_stack_with_no_layer": -0.252}, "r2SCAN": {"vacuum_step_hafnia_less_silica_eV": -1.278, "slab_gap_eV": 2.779, "highest_filled_state_shares": {"Si": 0.0, "O": 0.94, "Hf": 0.06, "Po": 0.0, "Mg": 0.0}, "lowest_empty_state_shares": {"Si": 0.01, "O": 0.5, "Hf": 0.02, "Po": 0.46, "Mg": 0.01}, "threshold_shift_V": 0.636, "largest_force_left_eV_per_angstrom": 0.05, "dopants": {"Mg": {"effective_coordination_number": 4.21, "oxygen_bond_angstrom": 2.044, "share_of_its_oxygens_on_Si": 0.62, "share_of_its_oxygens_on_Hf": 0.33}, "Po": {"effective_coordination_number": 4.49, "oxygen_bond_angstrom": 2.164, "share_of_its_oxygens_on_Si": 0.28, "share_of_its_oxygens_on_Hf": 0.64}}, "Si_O_Si_bridges": 40, "oxygens_on_one_Si": 16, "O_O_bonds": 0}, "structure_from_the_learned_potentials": {"cell_angstrom": [10.5, 10.5, 30.0], "elements": "Si Si O O Si O Si O Si Si O O O O O O Si O O Si O O Si O O O O O Si O O O O Si O O Si Si O O Si O Si Si O O Si Si O O O O O O Si O O O O O O O Si O O Si O Si Si O O Si O O O O O O Hf O Hf O O O Hf O O O O O O O Hf O O Hf O O O Hf O Hf Hf Hf Hf O Hf O Hf Hf O Hf O O O O O Hf O O Hf Hf O O Hf Hf O O O O O O O O O Hf Hf O O O Hf O Hf Hf O O O O O Po O O Mg O Po O O Mg O Mg O Po Po O O Mg Po O Po O O Mg Mg O", "tags": "010100001110000111011110010011111110011000011100010101100011100111101110222111122111211111221222111121221221211221212112212121111211122211211112111111111111111111111111111111", "positions_angstrom": [[4.026, 0.804, 6.034], [8.959, 4.352, 10.642], [7.85, 9.579, 5.188], [6.228, 7.736, 9.55], [6.425, 9.243, 5.945], [7.815, 1.216, 8.401], [9.622, 6.257, 5.863], [5.628, 2.714, 8.681], [5.223, 0.705, 11.572], [2.814, 2.457, 10.852], [4.923, 2.568, 15.372], [0.784, 2.546, 5.343], [5.471, 4.987, 5.394], [0.204, 5.222, 5.162], [9.85, 6.064, 7.482], [4.06, 7.258, 8.094], [6.962, 2.128, 9.435], [0.868, 6.91, 13.366], [6.724, 6.075, 7.455], [5.574, 6.695, 8.583], [10.265, 4.554, 9.638], [3.38, 3.675, 9.945], [1.963, 2.96, 13.719], [9.876, 7.841, 5.516], [8.093, 5.905, 5.353], [4.141, 1.898, 11.614], [2.8, 4.302, 5.282], [1.184, 4.244, 7.355], [3.84, 8.512, 11.629], [6.452, 1.143, 10.622], [1.553, 6.509, 8.745], [2.141, 1.448, 9.712], [9.469, 3.827, 12.09], [4.644, 4.001, 8.981], [5.368, 5.327, 9.566], [3.598, 0.368, 7.567], [8.024, 10.09, 8.311], [2.679, 7.736, 8.937], [3.105, 8.172, 15.08], [4.524, 2.376, 5.878], [1.084, 0.961, 5.646], [5.212, 10.276, 5.561], [9.383, 9.387, 5.757], [8.97, 9.101, 11.2], [3.04, 4.186, 13.975], [0.626, 3.752, 14.362], [1.238, 4.073, 5.744], [2.177, 0.593, 8.356], [4.113, 4.438, 7.535], [0.952, 8.253, 18.42], [6.049, 7.687, 5.547], [4.414, 9.92, 11.032], [2.629, 0.649, 5.165], [8.463, 9.426, 9.722], [9.365, 10.478, 13.546], [6.734, 9.429, 7.548], [9.28, 9.691, 7.363], [1.032, 0.646, 7.234], [7.902, 3.318, 9.966], [1.809, 2.844, 12.047], [2.136, 9.305, 8.758], [10.432, 10.447, 5.064], [4.257, 4.004, 5.977], [9.155, 0.035, 11.936], [7.163, 2.68, 13.816], [0.944, 8.41, 12.764], [10.439, 8.322, 11.426], [0.467, 5.274, 8.375], [7.692, 6.163, 15.372], [5.088, 7.801, 12.381], [2.485, 8.949, 12.562], [6.55, 6.152, 5.86], [5.45, 9.836, 24.124], [7.916, 8.417, 22.781], [2.901, 9.96, 24.237], [1.278, 9.948, 20.477], [3.933, 2.999, 20.396], [0.187, 1.162, 22.246], [2.437, 3.01, 18.872], [10.424, 9.987, 24.28], [9.752, 1.413, 23.927], [2.231, 1.506, 14.341], [0.149, 8.279, 22.228], [0.838, 4.817, 18.683], [9.519, 4.75, 23.794], [8.87, 8.253, 18.704], [3.468, 1.313, 18.538], [6.585, 6.665, 20.623], [6.71, 7.369, 14.807], [0.247, 4.85, 22.217], [3.012, 6.617, 24.165], [7.94, 4.565, 22.61], [5.085, 1.276, 19.937], [0.516, 3.076, 24.074], [8.385, 6.443, 24.255], [6.672, 10.021, 22.554], [8.685, 4.606, 18.684], [6.185, 5.211, 18.471], [5.362, 4.967, 22.139], [2.36, 6.52, 18.697], [5.48, 1.361, 22.318], [5.064, 8.265, 19.971], [4.155, 8.299, 23.675], [1.845, 3.072, 22.548], [7.789, 10.111, 18.768], [2.668, 8.326, 22.261], [1.557, 10.023, 22.631], [1.719, 6.193, 16.608], [4.207, 1.113, 23.928], [10.137, 1.366, 20.22], [1.292, 6.662, 20.46], [9.577, 8.092, 23.832], [0.325, 6.502, 24.136], [6.549, 10.194, 20.496], [2.746, 4.864, 22.32], [9.202, 2.973, 20.841], [5.733, 1.803, 24.936], [4.996, 4.776, 20.068], [3.543, 8.249, 18.229], [8.603, 3.022, 24.636], [6.881, 6.391, 22.737], [10.076, 4.636, 20.288], [7.991, 0.933, 23.206], [3.959, 6.596, 20.109], [4.275, 5.0, 23.829], [7.686, 6.548, 18.91], [6.433, 8.325, 18.484], [8.658, 1.58, 18.717], [3.434, 4.73, 18.584], [3.432, 3.077, 23.998], [6.219, 0.865, 18.229], [5.335, 8.405, 22.03], [9.347, 10.115, 17.015], [5.504, 6.829, 24.111], [2.685, 1.208, 22.406], [1.639, 6.527, 22.566], [9.058, 3.345, 13.998], [8.555, 6.703, 16.659], [5.964, 4.356, 24.616], [6.354, 3.02, 19.858], [2.411, 9.997, 18.712], [8.307, 5.776, 11.029], [10.341, 8.275, 20.125], [6.793, 2.87, 23.696], [4.996, 9.877, 15.264], [5.796, 0.314, 13.054], [6.74, 4.892, 15.766], [9.741, 1.428, 14.084], [1.598, 3.092, 16.909], [0.29, 1.064, 16.49], [4.254, 5.896, 15.336], [3.989, 9.978, 20.096], [9.481, 6.372, 12.566], [8.005, 9.968, 14.27], [0.29, 4.62, 16.603], [7.964, 8.16, 12.075], [1.907, 10.243, 16.642], [9.912, 8.228, 17.034], [3.158, 7.592, 10.501], [2.379, 6.3, 14.674], [9.11, 3.081, 16.154], [5.177, 4.326, 14.369], [7.345, 3.133, 18.029], [1.227, 2.964, 20.511], [9.188, 6.474, 20.405], [6.675, 6.919, 11.152], [4.816, 7.864, 16.082], [9.178, 10.084, 20.334], [6.415, 1.064, 14.977], [0.85, 1.183, 18.551], [0.163, 9.456, 13.8], [2.939, 10.229, 14.892], [6.572, 8.807, 13.399], [8.685, 5.557, 14.201]]}, "structure_after_r2SCAN": {"cell_angstrom": [10.5, 10.5, 30.0], "elements": "Si Si O O Si O Si O Si Si O O O O O O Si O O Si O O Si O O O O O Si O O O O Si O O Si Si O O Si O Si Si O O Si Si O O O O O O Si O O O O O O O Si O O Si O Si Si O O Si O O O O O O Hf O Hf O O O Hf O O O O O O O Hf O O Hf O O O Hf O Hf Hf Hf Hf O Hf O Hf Hf O Hf O O O O O Hf O O Hf Hf O O Hf Hf O O O O O O O O O Hf Hf O O O Hf O Hf Hf O O O O O Po O O Mg O Po O O Mg O Mg O Po Po O O Mg Po O Po O O Mg Mg O", "tags": "010100001110000111011110010011111110011000011100010101100011100111101110222111122111211111221222111121221221211221212112212121111211122211211112111111111111111111111111111111", "positions_angstrom": [[4.026, 0.804, 6.034], [8.985, 4.305, 10.594], [7.85, 9.579, 5.188], [6.257, 7.732, 9.549], [6.425, 9.243, 5.945], [7.815, 1.216, 8.401], [9.622, 6.257, 5.863], [5.628, 2.714, 8.681], [5.238, 0.725, 11.546], [2.822, 2.471, 10.811], [5.017, 2.678, 15.436], [0.784, 2.546, 5.343], [5.471, 4.987, 5.394], [0.204, 5.222, 5.162], [9.85, 6.064, 7.482], [4.069, 7.268, 8.112], [6.97, 2.15, 9.41], [0.982, 6.985, 13.254], [6.724, 6.075, 7.455], [5.586, 6.703, 8.581], [10.308, 4.543, 9.645], [3.418, 3.69, 9.945], [1.987, 3.066, 13.612], [9.876, 7.841, 5.516], [8.093, 5.905, 5.353], [4.104, 1.869, 11.618], [2.8, 4.302, 5.282], [1.184, 4.244, 7.355], [3.899, 8.556, 11.56], [6.492, 1.239, 10.673], [1.549, 6.512, 8.758], [2.136, 1.463, 9.698], [9.438, 3.611, 11.972], [4.667, 4.012, 8.969], [5.395, 5.331, 9.565], [3.598, 0.368, 7.567], [8.024, 10.09, 8.311], [2.673, 7.742, 8.931], [3.269, 8.205, 14.857], [4.524, 2.376, 5.878], [1.084, 0.961, 5.646], [5.212, 10.276, 5.561], [9.383, 9.387, 5.757], [9.034, 9.137, 11.155], [3.094, 4.272, 13.848], [0.634, 3.821, 14.218], [1.238, 4.073, 5.744], [2.177, 0.593, 8.356], [4.113, 4.438, 7.535], [1.114, 8.401, 18.193], [6.049, 7.687, 5.547], [4.507, 9.929, 10.92], [2.629, 0.649, 5.165], [8.467, 9.434, 9.711], [9.377, 10.488, 13.516], [6.734, 9.429, 7.548], [9.28, 9.691, 7.363], [1.032, 0.646, 7.234], [7.892, 3.387, 9.837], [1.799, 2.905, 11.967], [2.133, 9.315, 8.771], [10.432, 10.447, 5.064], [4.257, 4.004, 5.977], [9.175, 0.061, 11.908], [7.167, 2.693, 13.75], [1.031, 8.492, 12.687], [10.522, 8.4, 11.351], [0.467, 5.274, 8.375], [7.83, 6.219, 15.179], [5.127, 7.829, 12.33], [2.55, 9.098, 12.49], [6.55, 6.152, 5.86], [5.585, 9.995, 23.86], [8.051, 8.576, 22.517], [3.035, 10.118, 23.973], [1.405, 10.101, 20.217], [4.03, 3.098, 20.121], [0.321, 1.322, 21.983], [2.541, 3.117, 18.608], [10.558, 10.146, 24.016], [9.887, 1.572, 23.663], [2.235, 1.609, 14.268], [0.28, 8.428, 21.965], [0.943, 4.976, 18.448], [9.654, 4.909, 23.53], [9.023, 8.394, 18.426], [3.608, 1.447, 18.222], [6.757, 6.917, 20.374], [6.812, 7.345, 14.598], [0.382, 5.012, 21.958], [3.146, 6.776, 23.901], [8.075, 4.724, 22.346], [5.222, 1.396, 19.606], [0.65, 3.235, 23.81], [8.52, 6.601, 23.991], [6.806, 10.18, 22.29], [8.818, 4.756, 18.416], [6.299, 5.401, 18.251], [5.497, 5.132, 21.849], [2.462, 6.63, 18.465], [5.614, 1.519, 22.054], [5.236, 8.392, 19.724], [4.29, 8.458, 23.411], [1.98, 3.231, 22.284], [7.957, 10.248, 18.472], [2.803, 8.485, 21.997], [1.691, 10.181, 22.367], [1.697, 6.378, 16.367], [4.342, 1.272, 23.664], [10.265, 1.506, 19.97], [1.429, 6.817, 20.208], [9.712, 8.251, 23.568], [0.46, 6.661, 23.872], [6.669, 10.345, 20.197], [2.88, 5.023, 22.056], [9.303, 3.108, 20.58], [5.867, 1.962, 24.672], [5.091, 4.878, 19.794], [3.692, 8.329, 17.858], [8.737, 3.181, 24.372], [7.016, 6.55, 22.474], [10.189, 4.766, 20.058], [8.126, 1.091, 22.942], [4.092, 6.747, 19.822], [4.409, 5.159, 23.565], [7.835, 6.699, 18.659], [6.558, 8.459, 18.173], [8.792, 1.72, 18.468], [3.53, 4.853, 18.332], [3.566, 3.236, 23.734], [6.375, 0.982, 17.874], [5.457, 8.587, 21.766], [9.478, 10.272, 16.748], [5.638, 6.988, 23.848], [2.82, 1.367, 22.142], [1.773, 6.685, 22.303], [9.044, 3.373, 13.89], [8.724, 6.799, 16.425], [6.098, 4.514, 24.352], [6.444, 3.142, 19.557], [2.51, 10.148, 18.438], [8.38, 5.736, 11.039], [10.468, 8.421, 19.878], [6.927, 3.029, 23.432], [4.97, 10.065, 15.39], [5.739, 0.294, 13.045], [6.947, 4.904, 15.603], [9.767, 1.439, 14.054], [1.693, 3.271, 16.672], [0.431, 1.235, 16.22], [4.337, 5.865, 15.438], [4.112, 10.081, 19.751], [9.573, 6.518, 12.442], [8.009, 9.988, 14.213], [0.352, 4.764, 16.399], [8.073, 8.144, 12.022], [1.948, 10.305, 16.391], [10.111, 8.379, 16.762], [3.15, 7.609, 10.504], [2.52, 6.348, 14.523], [9.201, 3.138, 16.042], [5.229, 4.39, 14.368], [7.512, 3.275, 17.763], [1.327, 3.132, 20.251], [9.328, 6.622, 20.151], [6.748, 6.877, 11.111], [4.869, 7.967, 16.008], [9.309, 10.218, 20.063], [6.411, 1.095, 14.965], [1.018, 1.344, 18.32], [0.2, 9.484, 13.75], [3.01, 10.276, 14.694], [6.649, 8.817, 13.283], [8.841, 5.583, 14.035]]}, "run_times": ["melt and quench of 2 cells with the learned potential PET-MAD, 64 runs (174 atoms): 2,159 to 5,844 s each on 4 vCPUs (AMD EPYC, Intel Xeon).", "r²SCAN relaxation, 128 runs (174 atoms): 508 to 2,954 s each on 16 vCPUs (AMD EPYC, Intel Xeon).", "HSE06 single point, 4 runs (174 atoms): 959 to 1,443 s each on 16 vCPUs (AMD EPYC)."]}